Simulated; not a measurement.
{"formula": "Sr2RhIrO8", "space_group": "P-1", "property": "Mössbauer parameters", "of": {"nucleus": "193Ir"}, "method": {"name": "r²SCAN", "program": "dft", "known_error": "These runs use the DFT code's usual PAW data, as the ground state did."}, "notes": ["The hyperfine field rests on the calculated magnetic order, leaves out its orbital and dipolar parts, which can be as large, and isn't given as a value. It has hardly been tested at this nucleus, and may be several times off.", "Spin–orbit coupling is left out, which can move the gradients at and beside Ir. In our tests it moved some heavy elements' by next to nothing, and Bi's in Bi₂Se₃ by over half.", "The gradients are those of the magnetic state, whose order, uneven filling of the orbitals or slight distortion can give a site a gradient or an asymmetry that the structure's symmetry forbids.", "The remaining notes are on the crystal's structure and ground state.", "The ground state's two gaps alone don't show whether spin–orbit coupling has inverted the bands.", "The magnetic orders were compared without spin–orbit coupling, which is strong on Rh, and can change which is lowest.", "r²SCAN can choose the wrong magnetic order, or give one to a crystal that really has none."], "caution": "The crystal's structure or ground state is in some doubt; see the notes after the results.", "values": {"sites": {"Ir": {"isomer_shift_mm_per_s": 1.72, "quadrupole_splitting_mm_per_s": -3.06, "Vzz_1e21_V_per_m2": -19.4, "asymmetry": 0.37, "Vzz_axis": "at 90° to its shortest bond (to O)", "contact_hyperfine_field_T": null}}}, "structure": {"cell": {"a": 5.22, "b": 6.097, "c": 6.138, "alpha": 76.14, "beta": 69.93, "gamma": 74.52}, "sites": [["Sr", "2i", 0.3813, 0.8225, 0.3391], ["Rh", "1a", 0, 0, 0], ["Ir", "1c", 0, 0.5, 0], ["O", "2i", 0.1938, 0.0307, 0.6788], ["O", "2i", 0.2121, 0.6789, 0.0684], ["O", "2i", 0.2127, 0.5301, 0.6992], ["O", "2i", 0.2273, 0.1881, 0.0557]], "relaxed_in": "r²SCAN", "starting_structure": "a calculated one from the Alexandria database"}, "ground_state": {"method": "r²SCAN", "program": "dft", "energy_above_hull_meV_per_atom": 93, "magnetic_order": "antiferromagnetic"}, "notes_on_the_results": {"notes": ["The parameters are for atoms at rest. Velocities are for the γ ray of 73 keV. The splitting has the sign of eQVzz, for the ground level's tabulated quadrupole moment Q of +751 mb (Stone, IAEA, INDC(NDS)-0833, 2021).", "At Ir the calculation gives a contact hyperfine field of zero.", "By Löwdin's projections in the DFT code, Ir's d orbitals hold 6.48 electrons, and dxy + dx²−y² − (dxz + dyz)/2 − dz² is −0.33, with z along the axis of Vzz. These counts move charge from anions to cations, so they compare only between sites with like neighbours, and to about 0.03 electron. A positive imbalance makes Vzz more positive, but uneven p orbitals, which aren't counted, often outweigh it.", "The isomer shift is against Ir metal, from the density at the nucleus by a straight line that is fitted to the measured shifts of 7 sites. So few sites make the known error itself unsure, and five of them are complex ions, which we calculated in salts of our own choice.", "The remaining notes are on the crystal's structure and ground state.", "Without a U, the gap in r²SCAN of a compound with moments on an open d shell can be several times too narrow."]}, "run_times": {"this_property": ["r²SCAN single point with electric field gradients (24 atoms, 105 k-points, spin-polarised): 31 s on 16 vCPUs (Intel Xeon).", "r²SCAN single point (24 atoms, 105 k-points, spin-polarised): 39 s on 16 vCPUs (AMD EPYC).", "Together these used 19 vCPU-minutes."]}}